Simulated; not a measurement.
{"series": "Exchange of Cl in IrCl(PF3)2 with a co-reactant, in the gas", "what_changes": "the co-reactant", "about": "These values are gathered from the members' own records, and the series may have further members that aren't given here. A pair of members is compared in the methods that have both. The methods disagree on it if two put it in opposite orders, each by more than any stated margin, and it's otherwise too close to tell if one is within that margin. Signs are counted likewise. A percentage is null where the mean size is within the margin. Agreement between methods doesn't show that they're right.", "quantities": [{"quantity": "the reaction's enthalpy at 298 K, in kJ/mol", "methods_and_checks": ["Single points, in Gaussian bases, on PBE0-D3(BJ) structures, with shared vibrational and spin–orbit terms. CCSD(T) is in a triple-zeta basis, with MP2's correction to quadruple zeta. A member may never have been made. The check that follows covers only the members that are marked as within it. On 30 measured exchange enthalpies (nearly all the mean, per ligand, of replacing all of a centre's halides, methyls or hydrides with HF or water), ωB97M-V is off by a mean of 5 kJ/mol (11%), and passes the marks that were set beforehand."], "members": [{"member": "H2, which leaves H on the centre and gives H–Cl", "ωB97M-V": 109.1, "PBE0-D3(BJ)": 113.9, "r²SCAN-D4": 130.9, "ωB97M(2)": 123.1, "CCSD(T)": 120.8}, {"member": "SiH4, which leaves H on the centre and gives SiH3–Cl", "ωB97M-V": 35.3, "PBE0-D3(BJ)": 42.1, "r²SCAN-D4": 53.5, "ωB97M(2)": 51.1, "CCSD(T)": 48.1}, {"member": "NH3, which leaves NH2 on the centre and gives H–Cl", "ωB97M-V": 56.3, "PBE0-D3(BJ)": 54.9, "r²SCAN-D4": 55.3, "ωB97M(2)": 54.3, "CCSD(T)": 52.5}], "agreement": {"margin": 4.0, "all methods": {"on_each_member's_sign": {"agree": 3, "disagree": 0}, "on_each_pair's_order": {"agree": 2, "disagree": 0, "too_close_to_tell": 1}}, "PBE0-D3(BJ) against ωB97M-V": {"on_each_member's_sign": {"agree": 3, "disagree": 0}, "on_each_pair's_order": {"agree": 3, "disagree": 0}, "mean_difference": 3.4, "mean_absolute_difference_as_percent_of_the_mean_size": 6.5, "mean_absolute_difference_in_changes_between_members_as_percent_of_their_mean_size": 11.1}, "r²SCAN-D4 against ωB97M-V": {"on_each_member's_sign": {"agree": 3, "disagree": 0}, "on_each_pair's_order": {"agree": 2, "disagree": 0, "too_close_to_tell": 1}, "mean_difference": 13.0, "mean_absolute_difference_as_percent_of_the_mean_size": 20.4, "mean_absolute_difference_in_changes_between_members_as_percent_of_their_mean_size": 30.9}, "ωB97M(2) against ωB97M-V": {"on_each_member's_sign": {"agree": 3, "disagree": 0}, "on_each_pair's_order": {"agree": 2, "disagree": 0, "too_close_to_tell": 1}, "mean_difference": 9.27, "mean_absolute_difference_as_percent_of_the_mean_size": 15.8, "mean_absolute_difference_in_changes_between_members_as_percent_of_their_mean_size": 24.1}, "CCSD(T) against ωB97M-V": {"on_each_member's_sign": {"agree": 3, "disagree": 0}, "on_each_pair's_order": {"agree": 3, "disagree": 0}, "mean_difference": 6.9, "mean_absolute_difference_as_percent_of_the_mean_size": 14.1, "mean_absolute_difference_in_changes_between_members_as_percent_of_their_mean_size": 22.5}}}, {"quantity": "the saddle point's enthalpy over the separate reactants at 298 K, in kJ/mol", "methods_and_checks": ["Single points, in Gaussian bases, on PBE0-D3(BJ) structures, with shared vibrational and spin–orbit terms. CCSD(T) is in a triple-zeta basis, with MP2's correction to quadruple zeta. A member may never have been made. The check that follows covers only the members that are marked as within it. A check on 9 measured activation energies (of β-hydride elimination from alkyls of B, Al and Ga, and of the decay of SiH4, Si2H6 and GeH4) missed its marks, as only 5 gave a saddle in PBE0. With ωB97M-V added for such saddles, 9 of the same cases give one, and ωB97M-V is off by a mean of 10 kJ/mol (6.3%), and most on Si2H6, whose saddle lies under its products. Its changes between like molecules are 83% off, and too few are clear for a verdict. Any complex of the two reactants isn't calculated here. Where a Lewis acid meets a base such as NH3 or H2O, the barrier from their complex can be higher by 100 kJ/mol or more."], "members": [{"member": "H2, which leaves H on the centre and gives H–Cl", "note": "In enthalpy the saddle lies below the separate products, so parting those takes more than this barrier. Oxidative addition followed by reductive elimination, a common path on a centre with d electrons to spare, wasn't searched.", "ωB97M-V": 26.9, "PBE0-D3(BJ)": 31.5, "r²SCAN-D4": 46.2, "ωB97M(2)": 32.5, "CCSD(T)": 41.1}, {"member": "NH3, which leaves NH2 on the centre and gives H–Cl", "note": "In enthalpy the saddle lies below the separate products, so parting those takes more than this barrier.", "ωB97M-V": 52.3, "PBE0-D3(BJ)": 46.4, "r²SCAN-D4": 45.5, "ωB97M(2)": 52.5, "CCSD(T)": 52.1}], "agreement": {"margin": 4.0, "all methods": {"on_each_member's_sign": {"agree": 2, "disagree": 0}, "on_each_pair's_order": {"agree": 0, "disagree": 0, "too_close_to_tell": 1}}, "PBE0-D3(BJ) against ωB97M-V": {"on_each_member's_sign": {"agree": 2, "disagree": 0}, "on_each_pair's_order": {"agree": 1, "disagree": 0}, "mean_difference": -0.65, "mean_absolute_difference_as_percent_of_the_mean_size": 13.3, "mean_absolute_difference_in_changes_between_members_as_percent_of_their_mean_size": 41.3}, "r²SCAN-D4 against ωB97M-V": {"on_each_member's_sign": {"agree": 2, "disagree": 0}, "on_each_pair's_order": {"agree": 0, "disagree": 0, "too_close_to_tell": 1}, "mean_difference": 6.25, "mean_absolute_difference_as_percent_of_the_mean_size": 33.0, "mean_absolute_difference_in_changes_between_members_as_percent_of_their_mean_size": 102.8}, "ωB97M(2) against ωB97M-V": {"on_each_member's_sign": {"agree": 2, "disagree": 0}, "on_each_pair's_order": {"agree": 1, "disagree": 0}, "mean_difference": 2.9, "mean_absolute_difference_as_percent_of_the_mean_size": 7.3, "mean_absolute_difference_in_changes_between_members_as_percent_of_their_mean_size": 21.3}, "CCSD(T) against ωB97M-V": {"on_each_member's_sign": {"agree": 2, "disagree": 0}, "on_each_pair's_order": {"agree": 1, "disagree": 0}, "mean_difference": 7.0, "mean_absolute_difference_as_percent_of_the_mean_size": 18.2, "mean_absolute_difference_in_changes_between_members_as_percent_of_their_mean_size": 56.7}}}]}